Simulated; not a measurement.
{"formula": "LaAlMoO6", "space_group": "P312", "property": "electric field gradients and quadrupole couplings", "method": {"name": "r²SCAN", "program": "dft", "known_error": "In our tests on 74 crystals, 83 quadrupole couplings of various elements lay typically 10% from the measured ones, and within 25% four times in five, though small ones can be far off."}, "notes": ["The gradients are for atoms at rest. Vzz is the tensor's principal value of largest size. A coupling is the size of eQVzz/h, for the isotope's tabulated quadrupole moment Q (Stone, IAEA, INDC(NDS)-0833, 2021).", "The remaining notes are on the crystal's structure and ground state.", "The gap in r²SCAN is typically 20 to 30% too narrow, by our tests."], "values": {"sites": {"La": {"Vzz_1e21_V_per_m2": -6.52, "asymmetry": 0.0, "isotope": "139La", "quadrupole_coupling_size_MHz": 32.5, "highest_NQR_line_MHz": 6.96}, "Al": {"Vzz_1e21_V_per_m2": -0.34, "asymmetry": 0.0, "Vzz_axis": "along c", "isotope": "27Al", "quadrupole_coupling_size_MHz": 1.21, "highest_NQR_line_MHz": 0.364}, "Mo": {"Vzz_1e21_V_per_m2": 1.95, "asymmetry": 0.0, "isotope": "95Mo", "quadrupole_coupling_size_MHz": 1.04, "highest_NQR_line_MHz": 0.311}, "O": {"Vzz_1e21_V_per_m2": 2.24, "asymmetry": 0.33, "isotope": "17O", "quadrupole_coupling_size_MHz": 1.39, "highest_NQR_line_MHz": 0.408}}}, "structure": {"cell": {"a": 5.056, "c": 5.174}, "sites": [["La", "1a", 0, 0, 0], ["Al", "1d", "1/3", "2/3", 0.5], ["Mo", "1f", "2/3", "1/3", 0.5], ["O", "6l", 0.0021, 0.3816, 0.7061]], "relaxed_in": "r²SCAN", "starting_structure": "a calculated one from the Alexandria database"}, "ground_state": {"method": "r²SCAN", "program": "dft", "energy_above_hull_meV_per_atom": 69, "magnetic_order": "none"}, "notes_on_the_results": {"notes": ["By Löwdin's projections, Al's p orbital along the axis of Vzz holds 0.43 electrons, and the two across it 0.44 each on average. These counts move charge from anions to cations, so they compare only between sites with like neighbours, and to about 0.03 electron. In our tests an imbalance of under 0.2 electron followed the gradient poorly."]}, "run_times": {"this_property": ["r²SCAN single point with electric field gradients (9 atoms, 448 k-points): 11 s on 4 vCPUs (AMD EPYC).", "r²SCAN single point (9 atoms, 448 k-points): 12 s on 4 vCPUs (AMD EPYC).", "Together these used 92 vCPU-seconds."]}}